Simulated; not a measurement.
{"formula": "Ca5Pt3", "space_group": "I4/mcm", "property": "surface energy and work function", "of": {"face": "(1 1 0)", "terminations": ["half a plane of Ca, with Pt at 0.84 Å beneath it as cut", "half a plane of Ca, with Ca2Pt2 at 1.66 Å beneath it as cut"]}, "method": {"name": "r²SCAN on a slab", "program": "dft", "known_error": "In our r²SCAN tests, work functions were 0.2 eV too low on average and up to 0.7 (37 faces of 16 crystals), and five elements' mean surface energies within 21% of measurement; compounds' are untested."}, "notes": ["The surface stress is rough: in our test on one face of a metal, it went from 0.8 to 1.9 N/m with the mesh and the thickness.", "The cut leaves half of one plane on each side, and a face that ends in a whole plane can have very different values.", "The cut breaks 25.0 Ca–Ca (3.32 to 3.74 Å) and 20.8 Ca–Pt (2.91 to 3.45 Å) bonds per nm², for the two new faces together.", "The slab's two sides differ, so its energy and stress are their means, and any pair of numbers is in the order of the terminations.", "The slab is bare and stoichiometric. A learned potential (PET-OMat) chose its cut and starting positions, from which r²SCAN relaxed it, with its middle held. A reconstruction may have been missed, and no other thickness was tried.", "The values leave out spin–orbit coupling."], "caution": "The crystal's structure or ground state is in some doubt; see the notes after the results.", "structure": {"cell": {"a": 11.405, "c": 5.957}, "sites": [["Ca", "4b", 0, 0.5, 0.25], ["Ca", "16k", 0.0833, 0.2107, 0], ["Pt", "4a", 0, 0, 0.25], ["Pt", "8h", 0.1553, 0.6553, 0]], "relaxed_in": "r²SCAN", "starting_structure": "a calculated one from the Materials Project", "slab": {"atoms": 64, "thickness_A": 16.1, "surface_cell": {"a": 8.6, "b": 11.91, "gamma": 110.3}}}, "values": {"mean_surface_energy_J_per_m2": 0.91, "work_function_eV": [2.73, 2.72], "mean_tensile_surface_stress_averaged_over_directions_N_per_m": 0.7, "outer_atoms_move_out_from_slab_middle_A": [{"Ca": -0.19}, {"Ca": -0.21}]}, "ground_state": {"method": "r²SCAN", "program": "dft", "energy_above_hull_meV_per_atom": 33, "magnetic_order": "none"}, "notes_on_the_results": {"notes": ["Another cut of this face gives 0.9 J/m², as the mean of its two sides.", "Another cut of this face gives 0.87 J/m².", "The remaining notes are on the crystal's structure and ground state.", "Another structure of this formula, one built by analogy with a form of Ca₅Zn₃, in space group I4/mcm too but with its atoms arranged differently, lies 26 meV per atom below the crystal."]}, "run_times": {"this_property": ["The learned potential PET-OMat, first guess at the structure, which DFT may not use (16 atoms): 10 s on 4 vCPUs (Intel Xeon).", "The learned potential PET-OMat, screening and relaxations of candidate slabs, 3 runs (at most 112 atoms): from 78 s (1 face) to 6.8 min (12 faces) on 16 vCPUs (AMD EPYC), summing to 9.8 min.", "r²SCAN relaxation in a fixed cell, 6 runs (cell with vacuum): from 40 s (32 atoms, 28 k-points, 4 steps) to 4.0 min (64 atoms, 20 k-points, 6 steps) on 16 vCPUs (AMD EPYC), summing to 11 min.", "r²SCAN single point, 11 runs: from 53 s (32 atoms, 50 k-points, cell with vacuum) to 2.8 min (64 atoms, 35 k-points, cell with vacuum) on 16 vCPUs (AMD EPYC), summing to 16 min.", "Together these used 9.9 vCPU-hours.", "These runs were for 6 cuts of its faces together."]}}